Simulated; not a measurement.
{"material": "amorphous Hf₅₁Zr₂₉Lu₁₂Si₈ oxynitride with 29% N", "nominal_atomic_percent": {"Hf": 18.93, "Lu": 4.45, "N": 18.24, "O": 44.65, "Si": 2.97, "Zr": 10.76}, "how_its_cells_were_made": "The learned potential PET-MAD-S 1.6 cooled 6 melts of about 102 atoms (starting temperature 4500 K) at 98 to 290 K/ps, with its pressure corrected to DFT's, to 45% of their starting temperature, and then to 300 K in a few ps. VASP, in r²SCAN+rVV10 without spin, then relaxed each glass's atoms and volume at 0 K. Springs kept the hot anions from pairing. So fast a quench leaves more disorder than a real glass has, and the composition may really crystallise or unmix.", "cell": "Number 5 of 6. One cell's values scatter about the glass's.", "atoms_in_the_cell": {"Hf": 19, "Lu": 4, "N": 18, "O": 45, "Si": 3, "Zr": 11}, "structure": {"method": "A learned potential's quench, last relaxed in r²SCAN+rVV10 by our DFT code.", "cubic_cell_side_angstrom": 10.816, "positions_angstrom": {"Hf": [[0.73, 5.99, 4.24], [8.43, 10.33, 9.73], [0.5, 3.26, 7.59], [10.07, 8.38, 7.29], [4.81, 10.7, 9.29], [6.82, 2.04, 4.49], [9.93, 0.66, 2.51], [8.27, 7.2, 0.89], [8.02, 5.35, 8.72], [0.3, 8.1, 1.83], [9.24, 4.25, 5.51], [6.78, 10.23, 6.61], [2.52, 8.29, 9.12], [5.9, 4.78, 0.29], [8.86, 4.58, 2.39], [3.36, 9.14, 1.19], [3.93, 7.77, 5.87], [4.18, 2.04, 6.43], [9.79, 0.7, 6.13]], "Lu": [[5.75, 7.71, 8.67], [3.9, 0.14, 3.76], [1.47, 0.41, 8.33], [6.84, 10.17, 2.12]], "N": [[10.04, 9.39, 2.93], [1.0, 7.36, 8.11], [7.76, 3.83, 4.06], [10.48, 2.63, 5.77], [5.12, 6.52, 4.75], [0.79, 2.22, 2.18], [4.14, 5.29, 10.19], [8.61, 9.36, 5.95], [9.84, 6.66, 2.69], [0.22, 0.6, 4.29], [2.35, 2.35, 7.46], [0.25, 5.14, 6.28], [7.98, 4.06, 7.09], [8.11, 1.5, 9.45], [6.77, 9.73, 8.67], [7.79, 1.3, 6.22], [5.54, 3.27, 5.64], [9.05, 5.37, 0.16]], "O": [[4.39, 8.84, 10.2], [6.47, 6.09, 7.55], [7.06, 3.88, 9.67], [3.8, 7.36, 1.91], [0.93, 2.28, 9.86], [3.54, 0.8, 1.56], [3.77, 7.31, 7.89], [1.81, 4.89, 8.4], [0.58, 10.01, 6.54], [10.02, 4.17, 8.99], [5.65, 1.38, 2.73], [2.96, 1.81, 4.72], [4.9, 9.4, 2.55], [5.73, 0.29, 0.35], [10.44, 4.29, 3.7], [3.42, 1.32, 9.83], [0.89, 5.01, 0.81], [4.76, 5.14, 2.0], [1.9, 10.06, 10.39], [10.42, 1.41, 7.91], [7.91, 9.27, 0.54], [4.86, 3.21, 8.21], [5.45, 0.9, 7.67], [10.11, 7.77, 0.11], [3.0, 9.32, 4.94], [8.1, 0.68, 3.27], [10.23, 0.6, 0.44], [5.57, 8.65, 6.5], [2.01, 7.51, 0.22], [5.25, 2.88, 0.5], [8.99, 2.79, 1.5], [3.24, 9.95, 8.1], [9.25, 6.91, 8.45], [2.35, 6.37, 5.85], [6.81, 6.65, 10.27], [7.27, 8.12, 2.83], [2.68, 3.35, 0.74], [2.0, 4.55, 3.07], [5.37, 0.45, 5.22], [1.57, 7.52, 3.3], [7.12, 5.71, 1.93], [1.85, 9.89, 2.32], [10.0, 9.71, 8.72], [8.3, 6.23, 5.19], [10.72, 7.75, 5.27]], "Si": [[1.43, 3.72, 1.74], [5.01, 1.5, 1.23], [1.43, 5.99, 7.17]], "Zr": [[6.93, 2.51, 7.99], [6.43, 5.15, 5.72], [1.71, 1.11, 0.51], [9.53, 2.55, 10.38], [0.97, 9.46, 4.49], [5.51, 6.88, 2.86], [3.07, 5.69, 0.98], [10.71, 5.99, 10.01], [1.1, 2.48, 4.32], [3.27, 3.39, 9.31], [8.81, 7.99, 4.26]]}}, "density": {"method": "The volume that VASP's r²SCAN+rVV10 gave after the learned potential's quench.", "known_error": "It was 4% from the measured density (root mean square) in 45 oxide glasses and dense films.", "g_per_cm3": 8.07}, "thermal_conductivity": {"method": "Calculated by the harmonic theory of Allen and Feldman, in r²SCAN+rVV10 without spin, by our plane-wave PAW DFT code. That relaxed the cell's atoms again at its volume, to 0.003 eV/Å, and found its force constants by perturbation theory, at 500 eV and Γ. They were interpolated to 4×4×4 wavevectors, with the long-ranged forces of the Born charges. A mode's diffusivity sums its couplings to the others by the heat flux, and we gave that sum's delta function a Gaussian's standard deviation of 1.2 meV, which is four spacings of the lower half of the modes. The modes have Bose–Einstein statistics, and the structure is frozen at every temperature. Anharmonicity, the long free paths of sound waves, any electrons' heat and a film's interfaces are left out.", "known_error": "It usually reads low, and it failed its check on films. For about 55 bulk oxide glasses at room temperature, it gave a median 0.8 of the measured value, and 0.65 to 1.1 for eight in ten. About a quarter of those were measured as diffusivities, which we multiplied by our own heat capacities. For 19 oxide and nitride films the median was 0.8 too, but that range was 0.5 to 1.6, and it predicted the changes between one laboratory's films no better than assuming none. In–Zn and In–Ga–Zn oxides read 0.45 to 0.75, and no oxide of Hf or Zr could be checked. Other temperatures are nearly unchecked, and the cold values can be much lower still, as Si₃N₄'s was at 100 K.", "at_300_k_w_per_m_k": 0.808, "along_x_y_and_z_at_300_k_w_per_m_k": [0.83, 0.807, 0.788], "by_temperature_w_per_m_k": {"100 K": 0.407, "150 K": 0.556, "200 K": 0.667, "250 K": 0.749, "300 K": 0.808, "400 K": 0.883, "500 K": 0.925, "600 K": 0.95}}, "dielectric_response": {"method": "Perturbation theory in r²SCAN+rVV10 by our DFT code, on a shifted 2×2×2 mesh, with the ions' part from the harmonic modes at Γ. One soft mode can dominate that part in a cell.", "known_error": "These weren't themselves checked against measurements. In 356 oxide cells both constants were a median 2% above those of a method in VASP, whose static constant erred by about 25% against measured oxides. That one was 1.6 to 1.8 times too high for five of nine films with much La or Zr, and only 0.4 to 0.6 of the four highest measured constants, those of Nb₂O₅, SrTa₂O₆, LaLuO₃ and a bismuth borate.", "electronic_dielectric_constant": 5.23, "static_dielectric_constant": 23.3, "mean_born_charges_e": {"Hf": 4.85, "Lu": 3.82, "N": -3.19, "O": -2.55, "Si": 3.52, "Zr": 4.91}}, "notes_on_the_results": {"remarks": ["1 of the 6 melts showed Bragg peaks at first, and ended amorphous only when cooled again, faster."]}, "run_times": ["r²SCAN+rVV10 relaxation, perturbation theory with a field and Allen–Feldman sums in our DFT code (100 atoms): 736 s on 16 vCPUs (AMD EPYC)."]}